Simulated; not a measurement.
{"formula": "CsLiTeBr6", "space_group": "P312", "property": "band gap", "method": {"name": "HSE06, without phonons or spin–orbit coupling, but for the values that name the coupling", "program": "dft", "known_error": "In our tests on 150 semiconductors to which it gave 1 to 4 eV, HSE06 missed the measured gap by 0.3 eV on average, and was up to about 1 eV too narrow in ionic ones."}, "notes": ["HSE06's band edges were sought on its k-mesh, at points where the ground state's bands lie at or near their edges, and where its own levels pointed to a narrower gap. So a place that symmetry doesn't fix is usually taken from those bands, and is only rough.", "The change that spin–orbit coupling makes to the gap is from HSE06 made self-consistent with it.", "In our tests on 16 gaps under 4 eV, HSE06 with the coupling was 0.2 eV narrower than measured on average, and it can be 1 eV narrower in an ionic crystal.", "Coordinates of k are in the reciprocal axes of the conventional cell."], "structure": {"cell": {"a": 6.945, "c": 8.165}, "sites": [["Cs", "1a", 0, 0, 0], ["Li", "1d", "1/3", "2/3", 0.5], ["Te", "1f", "2/3", "1/3", 0.5], ["Br", "6l", 0.3626, -0.0011, 0.6916]], "relaxed_in": "r²SCAN+rVV10", "starting_structure": "a calculated one from the Alexandria database"}, "values": {"band_gap_eV": 3.31, "gap_type": "indirect", "valence_top_at": "near k = (0.28, −0.11, 0.47)", "conduction_bottom_at": "near k = (0.33, 0.33, 0.3)", "least_direct_gap_eV": 3.38, "least_direct_gap_at": "near k = (0.33, 0.33, 0.33)", "band_gap_with_spin_orbit_eV": 2.93, "least_direct_gap_with_spin_orbit_eV": 2.97}, "ground_state": {"method": "r²SCAN+rVV10", "program": "dft", "energy_above_hull_meV_per_atom": 72, "band_gap_eV": 2.85, "band_gap_with_spin_orbit_eV": 2.49, "magnetic_order": "none"}, "run_times": {"this_property": ["HSE06 single point with band energies, 2 runs (9 atoms): 27 s (12 k-points, bands at 4 k-points) and 36 s (48 k-points, bands at 6 k-points) on 16 vCPUs (Intel Xeon).", "HSE06+SOC single point with band energies (9 atoms, 12 k-points, bands at 4 k-points): 3.6 min on 16 vCPUs (Intel Xeon).", "Together these used 74 vCPU-minutes."]}}